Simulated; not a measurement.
{"formula": "MnPd6Pt5", "space_group": "Cmmm", "property": "orbital make-up of the electronic states", "method": {"name": "r²SCAN, with Löwdin's projections of the states", "program": "our DFT code", "known_error": "In our tests on 61 crystals, our DFT code and VASP agreed within 0.05 eV on a centre and 1 point on a share nine times in ten, but another choice of orbitals often changes a share by 10 to 60% of itself, and typically moves a centre by 0.1 eV, or by 0.3 for an early metal's d and 0.7 for a metal's p."}, "notes": ["Our DFT code projects the states on free atoms' orbitals, made orthogonal by Löwdin's method, and our own script averages over energy, so counts and shares are approximate.", "A shell's centre is the mean energy of the middle 80% of its filled states, over all its element's atoms, and its marks are the means around their 10% and 90% points. Its count includes its share of the bonds, so a formally empty shell has one too.", "Energies are from the Fermi level, and states are counted down to −12 eV. A shell may have gaps between its marks, so its centre is a mean and needn't be a level. Weight in a distant band can pull a mark far out, and the centre too.", "Densities of states are of both spins, and are converged to about 5%, except beside narrow peaks and in dips. Those at the Fermi level are averaged over about 0.1 eV, so beside a steep edge they take in its tail.", "The rest of the states lies in shells that aren't named, such as most elements' outer s, or in no orbital, as between the atoms. Most metals' empty p shells aren't projected on, so their neighbours' counts and shares take in part of that weight.", "These states are calculated without spin–orbit coupling, which would split Pt 5d.", "The remaining notes are on the crystal's structure and ground state.", "r²SCAN can give a metal moments that are too large, or that the real one lacks, and can choose the wrong order."], "caution": "The crystal's structure or ground state is in some doubt; see the notes after the results.", "structure": {"cell": {"a": 3.92, "b": 11.733, "c": 7.831}, "sites": [["Mn", "2a", 0, 0, 0], ["Pd", "4l", 0, 0.5, 0.2452], ["Pd", "8n", 0, 0.1666, 0.2465], ["Pt", "2d", 0, 0, 0.5], ["Pt", "4i", 0, 0.3368, 0], ["Pt", "4j", 0, 0.3356, 0.5]], "relaxed_in": "r²SCAN", "starting_structure": "a calculated one from the Alexandria database"}, "values": {"filled_shells": {"Mn 3d": {"electrons_per_atom": 5.4, "centre_eV": -2.75, "lower_mark_eV": -4.8, "upper_mark_eV": -0.9}, "Pd 4d": {"electrons_per_atom": 9.3, "centre_eV": -2.78, "lower_mark_eV": -5.2, "upper_mark_eV": -0.6}, "Pt 5d": {"electrons_per_atom": 9.0, "centre_eV": -3.01, "lower_mark_eV": -5.3, "upper_mark_eV": -0.5}}, "states_at_the_fermi_level_per_eV_per_atom": 1.32, "mean_states_per_eV_per_atom_in_ranges_from_the_fermi_level": {"−1.5 to 0 eV": 1.53, "−0.3 to 0 eV": 1.7, "0 to 0.3 eV": 0.91, "0 to 1.5 eV": 0.46}, "shares_at_the_fermi_level_percent": {"Pd 4d": 50, "Pt 5d": 43, "Mn 3d": 2, "the rest": 6}, "states_at_the_fermi_level_per_eV_per_atom_of_its_element": {"Mn 3d": 0.28, "Pd 4d": 1.31, "Pt 5d": 1.36}}, "ground_state": {"method": "r²SCAN", "program": "our DFT code", "energy_above_hull_meV_per_atom": 26, "magnetic_order": "antiferromagnetic", "kind_of_order_is_decided_in_this_method": false}, "notes_on_the_results": {"notes": ["Within 1.5 eV of the Fermi level the density of states, per eV and atom and averaged over about 0.1 eV, is highest (1.91) at −0.25 eV. Within 1.5 eV of the Fermi level it is lowest (0.26) at the upper end of that range.", "The remaining notes are on the crystal's structure and ground state.", "The magnetic order is undecided, since the lowest states are too close to rank with confidence."]}, "run_times": {"this_property": ["Our DFT code, r²SCAN single point with density of states (24 atoms, 300 k-points, 1,620-point k-mesh for the density of states, spin-polarised): 2.8 min on 16 vCPUs (AMD EPYC)."]}}